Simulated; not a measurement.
{"formula": "BaCuP", "space_group": "P6_3/mmc", "property": "phonon-limited electrical resistivity", "method": {"name": "An attempt at harmonic phonons and their coupling to the electrons by linear response in r²SCAN, without spin–orbit coupling, and then at the Boltzmann equation, whose result our own script scales to the converged plasma energy", "program": "dft"}, "notes": ["The DFT code relaxed the crystal again in r²SCAN, where its volume is the same. Linear response gave its harmonic phonons and their coupling to the electrons, on a mesh that stands for a supercell 13 Å wide. The electrons' smearing of 0.4 eV, with which the phonons were calculated, can hide a weak charge-density wave. For the sums over the Fermi surface, the phonons and their coupling were interpolated onto a much denser mesh."], "caution": "Some of these results are doubtful; see the notes after them.", "structure": {"cell": {"a": 4.189, "c": 9.21}, "sites": [["Ba", "2a", 0, 0, 0], ["Cu", "2c", "1/3", "2/3", 0.25], ["P", "2d", "1/3", "2/3", 0.75]], "relaxed_in": "r²SCAN", "starting_structure": "a calculated one from the Materials Project"}, "values": {"resistivity_300K_microohm_cm": null}, "ground_state": {"method": "r²SCAN", "program": "dft", "energy_above_hull_meV_per_atom": 0, "magnetic_order": "none"}, "notes_on_the_results": {"notes": ["No value is given. It is a semimetal or a poor metal, with a plasma energy of 1.4 eV in r²SCAN, whose few carriers depend too much on the functional and the mesh.", "The run's numbers follow all the same. They may be far off.", "By the Boltzmann equation, phonons give a perfect crystal 76.7 μΩ cm at 300 K, as the inverse of its mean conductivity. It is 62.4 in the plane of a and b, and 142 along c.", "Carriers, in r²SCAN: a plasma energy of 1.38 eV, 0.10 states per eV per atom at the Fermi level, and a root mean square speed of 0.40 × 10⁶ m/s. The plasma energy is a root mean square over directions. It is 1.55 in the plane of a and b, and 0.961 along c.", "Scattering: λ = 0.12, and λ_tr = 0.13 with each collision counted by how much it turns the current. Half of λ_tr comes from phonons under 20.3 meV. The lifetime, by Drude's formula, is 33.4 fs.", "In μΩ cm, the resistivity is 1207 λ_tr over the square of the plasma energy in eV, times 0.95 for how fully 300 K excites the phonons, and times 0.96 for the rest: the current favours the states that scatter least, and the bands change within kT of the Fermi level. With only the temperature and the phonons' excitation changed, as in Ziman's formula, it rises by 0.366% per K at 300 K, and falls to 11.5 μΩ cm at 77 K, where that formula errs high. Half of the resistivity at 77 K comes from phonons under 13.1 meV.", "The mean free path, weighted by the current, is 14.6 nm. A square wire 8 nm wide along a, the best of three directions at right angles, would have 151 μΩ cm, if its walls scatter every electron diffusely. Wires in other directions may differ: in our two tests on cubic metals, they gave up to 7% more in NiAl, and about twice as much in ReO₃.", "By Drude's formula, the resistivity is scaled from the plasma energy on the Fermi surface's mesh to the converged one. The mean free path isn't scaled, and its change with the mesh isn't given. With an eighth of the points on the mesh for the Fermi surface, the resistivity comes out 1% lower, and the wire's differs by 1%. The full mesh's density of states is within 3% of the converged one. The phonons' own mesh wasn't refined. At q = (0.5, 0, 0) and q = (0.5, 0, 0.5) in the reciprocal axes of the cell that is given, where a distortion would double the primitive cell, the phonons are merely interpolated, so an instability there could be missed.", "The remaining notes are on the crystal's structure and ground state.", "Learned potentials relaxed some other structures of this formula and put them higher, and DFT didn't calculate them, so one may still be lower."], "on_the_method": {"known_error": "In our tests it gave 0.35 to 1.6 times the measured resistivities of 37 compounds, and typically 0.85 times. Those runs had passed the checks that this one failed."}}, "run_times": {"this_property": ["r²SCAN single point, 2 runs (6 atoms): 7 s (108 k-points) and 11 s (864 k-points) on 4 vCPUs (AMD EPYC).", "r²SCAN relaxation (6 atoms, 324 k-points, 2 steps): 9 s on 4 vCPUs (AMD EPYC).", "r²SCAN DFPT electron–phonon coupling with its ground state, Boltzmann resistivity and Eliashberg equations (6 atoms, 486 k-points, 18-point q-mesh, 9,216-point fine k- and q-mesh): 12 min on 60 vCPUs (Intel Xeon).", "Together these used 12 vCPU-hours."]}}